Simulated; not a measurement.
{"formula": "Ba(VO)2(PO4)2", "space_group": "P2_1/c", "property": "effective masses", "method": {"name": "r²SCAN+U without spin–orbit coupling or phonons, as the bare bands' conductivity masses, averaged over each edge's carriers at 300 K", "program": "The DFT code and BoltzTraP2 26.3.1"}, "notes": ["A carrier's mass is the harmonic mean over directions.", "The distance to the next band is the least at one k-point, among the states within 0.1 eV of the edge.", "The moments are held in their order, which a real crystal may have lost at 300 K. Another order, even of nearly the same energy, can halve or double a heavy mass.", "Values are capped at 50 mₑ. A heavier mass is only rough, and the interpolation's noise can make it far too light.", "These masses can depend strongly on the U, and with the same U two codes differed by a quarter in one of our tests. Real carriers in such a crystal may hop as small polarons, which are left out.", "The remaining notes are on the crystal's structure and ground state.", "r²SCAN+U can choose the wrong magnetic order, or give one to a crystal that really has none.", "A U can give moments to a compound with one d electron that really has none, as it does the metal SrVO₃, and VO₂, whose ions really pair."], "caution": "Some of these results are doubtful; see the notes after them.", "structure": {"cell": {"a": 5.238, "b": 9.218, "c": 16.266, "beta": 92.77}, "sites": [["Ba", "4e", -0.0026, 0.2037, 0.1825], ["V", "4e", 0.1224, 0.684, 0.5639], ["V", "4e", 0.4567, 0.048, 0.3419], ["P", "4e", 0.3805, 0.094, 0.8299], ["P", "4e", 0.3885, 0.2031, 0.5255], ["O", "4e", 0.1368, 0.0713, 0.8779], ["O", "4e", 0.1511, 0.1958, 0.0248], ["O", "4e", 0.1698, 0.6708, 0.117], ["O", "4e", 0.1952, 0.5223, 0.8027], ["O", "4e", 0.347, 0.5152, 0.2585], ["O", "4e", 0.3553, 0.7141, 0.4728], ["O", "4e", 0.3614, 0.1042, 0.4512], ["O", "4e", 0.3739, 0.5569, 0.6195], ["O", "4e", 0.3746, 0.1239, 0.6091], ["O", "4e", 0.3907, 0.2506, 0.2958]], "relaxed_in": "r²SCAN+U (U = 1 eV on V)", "starting_structure": "a measured one from the Crystallography Open Database"}, "values": {"electron_mass_mₑ": 27, "electron_masses_by_direction_mₑ": {"at 17° from [101]": 15, "along b": 24, "at 32° from a": "over 50"}, "electron_density_of_states_mass_mₑ": 11, "effective_density_of_conduction_states_at_300_K_per_cm3": 9.3e+20, "distance_to_the_next_conduction_band_of_its_spin_eV": 0.0, "hole_mass_mₑ": "over 50", "hole_masses_by_direction_mₑ": {"along a": 21, "along b": "over 50", "normal to the ab plane": "over 50"}, "hole_density_of_states_mass_mₑ": 20, "effective_density_of_valence_states_at_300_K_per_cm3": 2.2e+21, "distance_to_the_next_valence_band_of_its_spin_eV": 0.0}, "ground_state": {"method": "r²SCAN+U", "program": "dft", "energy_above_hull_meV_per_atom": 6, "magnetic_order": "antiferromagnetic"}, "notes_on_the_results": {"notes": ["Electrons: 14.8 mₑ at 17° from [101], 23.6 along b and 510 at 32° from a, with a harmonic mean of 26.8. Their density-of-states mass, with all bands and valleys, is 11.1 mₑ. At the edge's own wavevector, the next band of its spin lies 0.06 eV higher. Among the states within 0.1 eV of the edge, that vertical distance falls to zero.", "Holes: 20.8 mₑ along a, 220 along b and 500 normal to the ab plane, with a harmonic mean of 55. Their density-of-states mass, with all bands and valleys, is 19.7 mₑ. At the edge's own wavevector, the next band of its spin lies 0.01 eV lower. Among the states within 0.1 eV of the edge, that vertical distance falls to zero.", "The gap of these bands, 2.21 eV, is well under HSE06's, 3.88, but HSE06 can overstate the gaps of such compounds, so either may be the nearer.", "The magnetic cell is twice as large as the crystal's primitive cell. That folds the bands, so the next band can be the same one, brought from another wavevector."], "on_the_method": {"known_error": "We have no test on magnets or on bands as narrow as its electrons' and holes', whose masses depend strongly on the functional and the U, and whose real carriers often hop as small polarons."}}, "run_times": {"this_property": ["r²SCAN+U single point with band energies, 9 runs (120 atoms, 24 k-points, spin-polarised): from 72 s (bands at 1 k-point) to 11 min (bands at 108 k-points) on 16 vCPUs (AMD EPYC), summing to 67 min.", "BoltzTraP2, band interpolation and Boltzmann transport (120 atoms, 48 bands, 71 irreducible k-points): 7 s on 4 vCPUs (AMD EPYC).", "Together these used 18 vCPU-hours."]}}